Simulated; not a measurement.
{"formula": "Ca3CoRhO6", "space_group": "P-1", "property": "phonon spectrum", "method": {"name": "harmonic phonons by finite displacements in r²SCAN+U", "program": "The DFT code for the forces and phonopy 4.13 for the interpolation, with our own scripts for the force constants and sums", "known_error": "In our tests of r²SCAN on magnetic insulators, mostly with a U, the highest optical frequency at Γ, without any longitudinal shift, was typically 1% from the measured one and at worst 35% (17 crystals), and the entropy, which lacks the spins' part, up to 22% too low (4)."}, "notes": ["Those differ slightly, which adds to the error of any difference between the runs, and can by itself fail a check.", "The force constants are from frozen waves at 8 distinct wavevectors, on a superlattice that is at least 12 Å across.", "The LO–TO splitting is from Born charges and ε∞ found by perturbation theory with PBEsol+U, on the crystal as relaxed in PBEsol+U, with a U of 3.32 eV on Co and 3.5 eV on Rh, so the longitudinal modes and the highest frequency are less sure than the rest.", "The sums over the modes are given whether or not the crystal survives to each temperature, and leave out anharmonicity, thermal expansion and the spins' part.", "An instability between the calculated wavevectors could be missed, as could a weak one to a uniform strain.", "The Debye temperature is that of a Debye spectrum with the same mean frequency, and can lie far from the usual one, which rests on the sound waves.", "The dispersion's lines are in the reciprocal axes of the conventional cell, and run from Γ up to the wave that doubles the primitive cell. A point with * is interpolated, which is least sure for the lowest branches, and can make a real mode imaginary. At ζ = 0 the longitudinal modes have their shift for that direction.", "Wavevectors q are in the reciprocal axes of the conventional cell.", "The remaining notes are on the crystal's structure and ground state.", "r²SCAN+U can choose the wrong magnetic order, or give one to a crystal that really has none.", "With a U, an order of the d orbitals can distort a crystal far more than it really does."], "caution": "Some of these results are doubtful; see the notes after them.", "values": {"has_imaginary_modes": false, "highest_frequency_cm-1": 668, "optical_frequencies_at_gamma_cm-1": [60, 114, 125, 156, 157, 160, 161, 165, 169, 174, 176, 176, 178, 179, 181, 181, 190, 200, 204, 210, 221, 223, 226, 233, 247, 248, 252, 255, 255, 257, 263, 264, 277, 286, 302, 305, 309, 317, 333, 339, 342, 360, 363, 365, 371, 387, 391, 393, 395, 442, 492, 539, 547, 550, 568, 581, 586, 601, 604, 614, 619, 632, 662], "frequencies_at_zone_boundary_cm-1": {"q = (0, 1/2, 1/2)": [45, 93, 97, 112, 120, 125, 125, 135, 141, 148, 151, 164, 165, 174, 178, 181, 187, 188, 192, 198, 199, 199, 205, 213, 218, 224, 225, 227, 239, 250, 256, 259, 268, 270, 281, 285, 288, 290, 300, 307, 339, 341, 350, 352, 358, 362, 382, 382, 386, 394, 396, 397, 452, 470, 550, 552, 567, 568, 585, 604, 605, 621, 632, 635, 645, 662], "q = (1/2, 1/2, 0)": [71, 93, 105, 108, 116, 120, 123, 135, 140, 146, 162, 170, 174, 174, 180, 182, 187, 189, 193, 199, 199, 206, 207, 210, 211, 222, 232, 234, 244, 245, 253, 257, 259, 264, 269, 276, 287, 298, 309, 311, 323, 326, 337, 347, 357, 365, 380, 386, 389, 397, 413, 414, 445, 466, 546, 553, 554, 572, 587, 605, 605, 618, 627, 648, 649, 664], "q = (1/2, 0, 1/2)": [71, 93, 105, 109, 117, 119, 123, 135, 142, 144, 163, 170, 173, 173, 180, 182, 186, 189, 193, 198, 199, 206, 206, 211, 213, 223, 230, 232, 244, 245, 253, 258, 258, 265, 271, 277, 286, 298, 311, 312, 322, 325, 338, 348, 358, 364, 380, 386, 389, 396, 412, 414, 444, 466, 546, 555, 555, 570, 588, 604, 607, 617, 629, 644, 648, 663], "q = (0, 0, 1/2)": [72, 75, 95, 100, 107, 109, 136, 137, 151, 152, 159, 162, 169, 171, 182, 183, 188, 189, 192, 197, 200, 200, 210, 213, 218, 219, 223, 229, 236, 245, 251, 262, 269, 270, 278, 282, 287, 293, 312, 313, 330, 332, 347, 351, 362, 362, 370, 382, 387, 394, 397, 405, 464, 469, 548, 555, 562, 574, 584, 595, 610, 612, 625, 630, 649, 657], "q = (0, 1/2, 0)": [72, 75, 95, 99, 108, 109, 136, 137, 150, 152, 159, 161, 169, 170, 181, 182, 188, 189, 192, 198, 199, 199, 210, 213, 218, 221, 224, 228, 238, 246, 252, 262, 269, 270, 276, 283, 285, 292, 312, 313, 332, 333, 346, 350, 361, 363, 370, 383, 386, 392, 399, 406, 464, 469, 547, 554, 562, 574, 584, 594, 610, 611, 625, 630, 648, 658], "q = (1/2, 0, 0)": [82, 82, 93, 93, 112, 113, 139, 139, 150, 152, 161, 162, 171, 173, 178, 178, 184, 185, 197, 198, 203, 204, 207, 207, 225, 225, 227, 228, 234, 237, 254, 254, 270, 270, 278, 278, 286, 287, 314, 317, 327, 329, 347, 347, 360, 360, 377, 377, 389, 390, 413, 414, 458, 459, 549, 550, 562, 563, 595, 596, 601, 602, 634, 634, 657, 659], "q = (1/2, 1/2, 1/2)": [90, 91, 113, 114, 132, 133, 142, 143, 146, 146, 154, 156, 168, 168, 178, 178, 185, 185, 199, 201, 203, 204, 208, 208, 212, 213, 231, 233, 235, 236, 240, 241, 253, 253, 273, 273, 305, 306, 314, 314, 329, 330, 352, 353, 355, 357, 381, 383, 387, 387, 405, 406, 456, 456, 554, 555, 566, 568, 611, 611, 626, 626, 638, 638, 640, 640]}, "dispersion_cm-1": {"(ζ, 0, 0)": {"ζ = 0": [0, 0, 0, 60, 117, 125, 156, 157, 161, 162, 165, 169, 174, 176, 177, 178, 179, 181, 185, 190, 200, 204, 210, 221, 226, 233, 244, 247, 248, 254, 255, 256, 263, 264, 276, 277, 286, 305, 305, 309, 317, 333, 339, 343, 363, 365, 371, 373, 387, 391, 395, 424, 442, 492, 539, 547, 568, 570, 581, 586, 603, 614, 619, 632, 648, 662], "ζ = 1/4*": [41, 50, 74, 87, 113, 122, 142, 144, 154, 159, 163, 168, 171, 172, 176, 179, 180, 185, 194, 198, 200, 208, 210, 211, 220, 226, 235, 237, 241, 252, 253, 261, 264, 268, 274, 280, 283, 297, 309, 315, 322, 328, 345, 348, 355, 362, 374, 377, 386, 392, 404, 420, 445, 481, 544, 547, 565, 571, 584, 591, 598, 614, 622, 644, 644, 662], "ζ = 1/2": [82, 82, 93, 93, 112, 113, 139, 139, 150, 152, 161, 162, 171, 173, 178, 178, 184, 185, 197, 198, 203, 204, 207, 207, 225, 225, 227, 228, 234, 237, 254, 254, 270, 270, 278, 278, 286, 287, 314, 317, 327, 329, 347, 347, 360, 360, 377, 377, 389, 390, 413, 414, 458, 459, 549, 550, 562, 563, 595, 596, 601, 602, 634, 634, 657, 659]}, "(0, ζ, 0)": {"ζ = 0": [0, 0, 0, 60, 114, 125, 156, 157, 160, 161, 166, 169, 174, 176, 177, 179, 179, 181, 185, 190, 200, 204, 210, 222, 226, 233, 243, 247, 248, 252, 255, 257, 263, 264, 266, 277, 286, 304, 309, 311, 317, 333, 340, 344, 363, 365, 368, 375, 387, 393, 394, 421, 442, 492, 542, 547, 566, 568, 586, 596, 601, 614, 619, 632, 634, 662], "ζ = 1/4*": [41, 49, 64, 84, 113, 125, 135, 149, 154, 156, 160, 168, 171, 173, 178, 181, 186, 189, 190, 195, 198, 201, 211, 214, 216, 227, 234, 242, 244, 248, 256, 259, 266, 268, 272, 277, 286, 304, 309, 313, 324, 327, 345, 348, 360, 367, 368, 380, 385, 392, 399, 411, 450, 484, 545, 550, 562, 578, 580, 595, 603, 616, 622, 633, 638, 661], "ζ = 1/2": [72, 75, 95, 99, 108, 109, 136, 137, 150, 152, 159, 161, 169, 170, 181, 182, 188, 189, 192, 198, 199, 199, 210, 213, 218, 221, 224, 228, 238, 246, 252, 262, 269, 270, 276, 283, 285, 292, 312, 313, 332, 333, 346, 350, 361, 363, 370, 383, 386, 392, 399, 406, 464, 469, 547, 554, 562, 574, 584, 594, 610, 611, 625, 630, 648, 658]}, "(0, 0, ζ)": {"ζ = 0": [0, 0, 0, 60, 115, 125, 156, 157, 160, 161, 166, 169, 174, 176, 177, 178, 179, 181, 185, 190, 200, 204, 210, 223, 226, 233, 242, 247, 248, 253, 255, 257, 262, 264, 264, 277, 286, 305, 309, 312, 318, 333, 340, 343, 363, 365, 368, 376, 387, 393, 394, 421, 442, 492, 542, 548, 566, 568, 586, 594, 603, 614, 619, 632, 634, 662], "ζ = 1/4*": [41, 48, 64, 85, 113, 125, 136, 148, 154, 157, 160, 167, 171, 173, 178, 182, 186, 189, 190, 195, 198, 201, 210, 214, 216, 228, 235, 239, 243, 248, 256, 259, 266, 268, 272, 278, 287, 304, 309, 314, 324, 327, 345, 348, 360, 367, 369, 380, 386, 393, 398, 411, 450, 484, 545, 552, 561, 578, 579, 597, 603, 616, 622, 633, 638, 661], "ζ = 1/2": [72, 75, 95, 100, 107, 109, 136, 137, 151, 152, 159, 162, 169, 171, 182, 183, 188, 189, 192, 197, 200, 200, 210, 213, 218, 219, 223, 229, 236, 245, 251, 262, 269, 270, 278, 282, 287, 293, 312, 313, 330, 332, 347, 351, 362, 362, 370, 382, 387, 394, 397, 405, 464, 469, 548, 555, 562, 574, 584, 595, 610, 612, 625, 630, 649, 657]}}, "density_of_states": {"bin_width_cm-1": 40, "percent_of_modes": [0, 2, 5, 9, 15, 12, 11, 7, 7, 9, 2, 3, 0, 4, 5, 6, 3]}, "mean_frequency_cm-1": 311, "mean_frequency_by_element_cm-1": {"Ca": 212, "Co": 167, "Rh": 267, "O": 391}, "debye_temperature_of_the_mean_frequency_K": 596, "widest_gap_cm-1": 47, "branch_groups": [{"branches": 52, "range_cm-1": [0, 427], "kinetic_energy_percent": {"O": 45, "Ca": 34, "Co": 11}}, {"branches": 2, "range_cm-1": [442, 492], "kinetic_energy_percent": {"O": 93}}, {"branches": 12, "range_cm-1": [539, 668], "kinetic_energy_percent": {"O": 90}}], "zero_point_energy_meV_per_atom": 57.8, "vibrational_free_energy_meV_per_atom": {"50 K": 58, "100 K": 56, "200 K": 47, "298 K": 29, "600 K": -64, "1000 K": -244}, "vibrational_entropy_J_per_K_mol_atoms": {"50 K": 1.0, "100 K": 4.8, "200 K": 13.7, "298 K": 21.2, "600 K": 36.7, "1000 K": 49.0}, "isochoric_heat_capacity_J_per_K_mol_atoms": {"50 K": 2.7, "100 K": 8.9, "200 K": 16.7, "298 K": 20.3, "600 K": 23.6, "1000 K": 24.4}, "isochoric_specific_heat_at_298_K_J_per_g_K": 0.59, "mean_on_site_force_constant_N_per_m": {"Ca": 116, "Co": 123, "Rh": 609, "O": 169}, "rms_displacement_along_one_axis_at_298_K_Å": {"Ca": 0.079, "Co": 0.096, "Rh": 0.058, "O": 0.091}, "rms_displacement_along_one_axis_at_0_K_Å": {"Ca": 0.047, "Co": 0.047, "Rh": 0.03, "O": 0.059}, "rms_displacement_by_axis_at_298_K_Å": {"Ca": {"a": 0.078, "b": 0.08, "c": 0.08}, "Co": {"a": 0.098, "b": 0.095, "c": 0.097}, "Rh": {"a": 0.058, "b": 0.059, "c": 0.058}, "O": {"a": 0.087, "b": 0.092, "c": 0.092}}}, "structure": {"cell": {"a": 6.339, "b": 6.419, "c": 6.425, "alpha": 91.47, "beta": 91.88, "gamma": 91.81}, "sites": [["Ca", "2i", 0.1174, 0.385, 0.7482], ["Ca", "2i", 0.2503, 0.8861, 0.6136], ["Ca", "2i", 0.383, 0.7523, 0.1144], ["Co", "2i", 0.2489, 0.2571, 0.2446], ["Rh", "1a", 0, 0, 0], ["Rh", "1h", 0.5, 0.5, 0.5], ["O", "2i", 0.0376, 0.7015, 0.9084], ["O", "2i", 0.0896, 0.9581, 0.2945], ["O", "2i", 0.2039, 0.5509, 0.4152], ["O", "2i", 0.2954, 0.0846, 0.9482], ["O", "2i", 0.4114, 0.2058, 0.5439], ["O", "2i", 0.4631, 0.592, 0.7981]], "relaxed_in": "r²SCAN+U (U = 2.3 eV on Co)", "starting_structure": "a calculated one from the Materials Project"}, "ground_state": {"method": "r²SCAN+U", "program": "dft", "energy_above_hull_meV_per_atom": 20, "magnetic_order": "antiferromagnetic", "kind_of_order_is_decided_in_this_method": false}, "notes_on_the_results": {"notes": ["The optical frequencies at Γ are without the shift of the longitudinal modes, which takes none above the highest.", "The zone's boundary is listed only where a wave doubles the cell. The softest mode there has 48% of its kinetic energy on O, 41% on Co and 11% on Ca. O moves furthest.", "The forces are those of its calculated antiferromagnetic order at 0 K.", "Its d or f orbitals are ordered, and how its modes split depends on which of their states the search found.", "The remaining notes are on the crystal's structure and ground state.", "The crystal's structure is within 0.1 Å of space group C2/c.", "The crystal's relaxation began in space group R-3c with 22 atoms in the primitive cell, and didn't keep that symmetry.", "The magnetic order is undecided, since the lowest states are too close to rank with confidence.", "The crystal has moments on Rh, which has no U, and in our tests on such compounds the gap in r²SCAN+U was typically a third of HSE06's.", "The ground state leaves out spin–orbit coupling, which is strong on Rh, and can change or remove the moments, and with them the order and any gap."]}, "run_times": {"this_property": ["r²SCAN+U single point, 313 runs (spin-polarised): from 4.1 min (44 atoms, 128 k-points) to 34 min (88 atoms, 64 k-points) on 16 vCPUs, summing to 63 h.", "PBEsol+U single point, 5 runs (44 atoms, spin-polarised): from 23 s (24 k-points) to 80 s (96 k-points) on 16 vCPUs (AMD EPYC), summing to 3.2 min.", "PBEsol+U search for the lowest filling of the orbitals (44 atoms, 6 k-points, spin-polarised, light settings): 9.4 min on 4 vCPUs (AMD EPYC).", "PBEsol+U single point (44 atoms, 24 k-points, spin-polarised): 64 s on 16 vCPUs (AMD EPYC).", "PBEsol+U relaxation, 2 runs (44 atoms, spin-polarised): 66 s (72 k-points, 2 steps) and 3.3 min (40 k-points, 13 steps) on 16 vCPUs (AMD EPYC).", "PBEsol+U single point with band energies, 2 runs (44 atoms, 72 k-points, spin-polarised): 82 s (bands at 59 k-points) and 2.2 min (bands at 154 k-points) on 16 vCPUs (AMD EPYC).", "PBEsol+U DFPT permittivity and Born charges with their ground state (44 atoms, 72 k-points, 96-point k-mesh for the field's response in a reduced basis, spin-polarised): 39 min on 32 vCPUs (Intel Xeon).", "phonopy, phonon spectrum and thermal properties from given force constants (22 atoms): 44 s on 4 vCPUs (Intel Xeon).", "phonopy, phonon density of states from given force constants (22 atoms): 16 s on 4 vCPUs (Intel Xeon).", "phonopy, phonon dispersion from given force constants (22 atoms): 2 s on 4 vCPUs (Intel Xeon).", "Together these used 1032 vCPU-hours."]}}